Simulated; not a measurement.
{"formula": "Ag8SnTe6", "space_group": "Pmn2_1", "property": "electric field gradients and quadrupole couplings", "method": {"name": "r²SCAN+rVV10", "program": "dft", "known_error": "In our tests on 74 crystals, 83 quadrupole couplings of various elements lay typically 10% from the measured ones, and within 25% four times in five, though small ones can be far off."}, "notes": ["The gradients are for atoms at rest. Vzz is the tensor's principal value of largest size. A site's number counts its element's sites in the structure's order.", "Spin–orbit coupling is left out, which can move the gradients at and beside Sn and Te. In our tests it moved some heavy elements' by next to nothing, and Bi's in Bi₂Se₃ by over half.", "The remaining notes are on the crystal's structure and ground state.", "r²SCAN+rVV10 puts Cu's and Ag's filled d levels too high, so such a compound's gap is typically 0.6 to 1.1 eV too narrow, and can close."], "caution": "Some of these results are doubtful; see the notes after them.", "structure": {"cell": {"a": 8.429, "b": 8.226, "c": 11.625}, "sites": [["Ag", "2a", 0, 0.1228, 0], ["Ag", "2a", 0, 0.1873, 0.415], ["Ag", "4b", 0.1761, 1.0185, 0.2114], ["Ag", "4b", 0.2282, 0.6159, 0.8336], ["Ag", "4b", 0.2418, 0.6898, 0.0857], ["Sn", "2a", 0, 0.7448, 0.4782], ["Te", "2a", 0, 0.0131, 0.6145], ["Te", "2a", 0, 0.3163, 0.1982], ["Te", "2a", 0, 0.5027, 0.6365], ["Te", "2a", 0, 0.7951, 0.9536], ["Te", "4b", 0.2362, 0.257, 0.8464]], "relaxed_in": "r²SCAN+rVV10", "starting_structure": "a calculated one from the Alexandria database"}, "values": {"sites": {"Ag1": {"Vzz_1e21_V_per_m2": 2.97, "asymmetry": 0.91, "Vzz_axis": "along a"}, "Ag2": {"Vzz_1e21_V_per_m2": -11.7, "asymmetry": 0.1, "Vzz_axis": "towards a neighbouring Te"}, "Ag3": {"Vzz_1e21_V_per_m2": 7.21, "asymmetry": 0.79, "Vzz_axis": "at 86° to its shortest bond (to Te)"}, "Ag4": {"Vzz_1e21_V_per_m2": 5.79, "asymmetry": 0.71, "Vzz_axis": "at 85° to its shortest bond (to Te)"}, "Ag5": {"Vzz_1e21_V_per_m2": -10.4, "asymmetry": 0.49, "Vzz_axis": "towards a neighbouring Te"}, "Sn": {"Vzz_1e21_V_per_m2": 2.98, "asymmetry": 0.15}, "Te1": {"Vzz_1e21_V_per_m2": 23.3, "asymmetry": 0.01}, "Te2": {"Vzz_1e21_V_per_m2": -10.7, "asymmetry": 0.94}, "Te3": {"Vzz_1e21_V_per_m2": 30.0, "asymmetry": 0.2}, "Te4": {"Vzz_1e21_V_per_m2": -16.2, "asymmetry": 0.86}, "Te5": {"Vzz_1e21_V_per_m2": 33.1, "asymmetry": 0.36}}}, "ground_state": {"method": "r²SCAN+rVV10", "program": "dft", "energy_above_hull_meV_per_atom": 44, "magnetic_order": "none"}, "notes_on_the_results": {"notes": ["By Löwdin's projections, Ag2's d orbitals hold 9.88 electrons, and dxy + dx²−y² − (dxz + dyz)/2 − dz² is +0.07, with z along the axis of Vzz; Ag3's d orbitals hold 9.90 electrons, and dxy + dx²−y² − (dxz + dyz)/2 − dz² is −0.02, with z along the axis of Vzz; Ag5's d orbitals hold 9.89 electrons, and dxy + dx²−y² − (dxz + dyz)/2 − dz² is +0.05, with z along the axis of Vzz. These counts move charge from anions to cations, so they compare only between sites with like neighbours, and to about 0.03 electron. A positive imbalance makes Vzz more positive, but uneven p orbitals, which aren't counted, often outweigh it.", "Where the asymmetry is near 1, Vzz's sign and axis say little.", "The remaining notes are on the crystal's structure and ground state.", "The crystal's relaxation moved far from the starting structure.", "The ground state's band edges weren't searched for again with spin–orbit coupling, so its gap with that may be too wide."]}, "run_times": {"this_property": ["r²SCAN+rVV10 single point with electric field gradients (30 atoms, 72 k-points): 90 s on 16 vCPUs (Intel Xeon).", "r²SCAN+rVV10 single point (30 atoms, 72 k-points): 2.9 min on 16 vCPUs (Intel Xeon).", "Together these used 70 vCPU-minutes."]}}